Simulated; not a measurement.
{"formula": "TlPd2Se3", "space_group": "P-3m1", "property": "Bader charges", "method": {"name": "r²SCAN, with Bader's analysis of the density", "program": "our DFT code", "known_error": "In our tests on over 100 crystals, our DFT code's and VASP's mean charges of an element differed by 0.01 e in the median, and by about 0.3 e at most, in perchlorates, where our DFT code's match a calculation with all the electrons."}, "notes": ["Sites are numbered by element in the order of the structure's list, and are given only where an element's atoms differ by 0.05 e or more.", "A Bader charge is not an oxidation state: in a salt it's usually smaller, and in an alloy it also counts how the atoms share the space.", "Our own script averages the atoms' charges, and gives any maximum of the density on a bond between two like atoms of a non-metal or metalloid to those atoms.", "The values leave out spin–orbit coupling."], "caution": "The crystal's structure or ground state is in some doubt; see the notes after the results.", "values": {"mean_charges_e": {"Tl": 0.56, "Pd": 0.17, "Se": -0.3}, "charges_of_unlike_sites_e": {"Pd1": 0.33, "Pd2": 0.12}, "mean_basin_volumes_Å3": {"Tl": 28.0, "Pd": 17.3, "Se": 26.4}}, "structure": {"cell": {"a": 7.414, "c": 5.957}, "sites": [["Tl", "2d", "1/3", "2/3", 0.3551], ["Pd", "1a", 0, 0, 0], ["Pd", "3e", 0.5, 0, 0], ["Se", "6i", 0.1694, 0.8306, 0.7853]], "relaxed_in": "r²SCAN", "starting_structure": "a calculated one from the Materials Project"}, "ground_state": {"method": "r²SCAN", "program": "our DFT code", "energy_above_hull_meV_per_atom": 0, "magnetic_order": "none"}, "notes_on_the_results": {"notes": ["The remaining notes are on the crystal's structure and ground state.", "Without spin–orbit coupling, a narrow gap in r²SCAN of a compound of Sb, Te, Hg or Tl can be too wide as well as too narrow."]}, "run_times": {"this_property": ["Our DFT code, r²SCAN single point with Bader charges (12 atoms, 175 k-points): 29 s on 4 vCPUs (AMD EPYC)."]}}